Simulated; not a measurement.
{"formula": "ThAu2Si2", "space_group": "I4/mmm", "property": "surface energy and work function", "of": {"face": "(1 0 3)", "termination": "Au, with Si at 0.25 Å beneath it as cut"}, "method": {"name": "r²SCAN on a slab", "program": "dft", "known_error": "In our r²SCAN tests, work functions were 0.2 eV too low on average and up to 0.7 (37 faces of 16 crystals), and five elements' mean surface energies within 21% of measurement; compounds' are untested."}, "notes": ["The surface stress is rough: in our test on one face of a metal, it went from 0.8 to 1.9 N/m with the mesh and the thickness.", "The slab is bare and stoichiometric. A learned potential (PET-OMat) chose its cut and starting positions, from which r²SCAN relaxed it. A reconstruction may have been missed, and no other thickness was tried.", "The values leave out spin–orbit coupling."], "caution": "Some of these results are doubtful; see the notes after them.", "structure": {"cell": {"a": 4.355, "c": 10.098}, "sites": [["Th", "2a", 0, 0, 0], ["Au", "4d", 0, 0.5, 0.25], ["Si", "4e", 0, 0, 0.3855]], "relaxed_in": "r²SCAN", "starting_structure": "a calculated one from the Materials Project", "slab": {"atoms": 30, "thickness_A": 16.0, "surface_cell": {"a": 4.35, "b": 8.54, "gamma": 104.8}}}, "values": {"surface_energy_J_per_m2": 0.82, "work_function_eV": 3.94, "tensile_surface_stress_averaged_over_directions_N_per_m": 2.0, "outer_atoms_move_out_from_slab_middle_A": {"Au": -0.32}}, "ground_state": {"method": "r²SCAN", "program": "dft", "energy_above_hull_meV_per_atom": 2, "magnetic_order": "none"}, "notes_on_the_results": {"notes": ["Relaxing moves Au atoms by up to 1.1 Å, so the values are of a face that has rearranged, and may no longer end as it was cut.", "The cut breaks 16.7 Th–Au (3.33 Å), 11.1 Th–Si (3.29 Å), 5.6 Au–Au (3.08 Å), 5.6 Au–Si (2.57 Å) and 2.8 Si–Si (2.31 Å) bonds per nm², for the two new faces together."]}, "run_times": {"this_property": ["The learned potential PET-OMat, first guess at the structure, which DFT may not use (5 atoms): 13 s on 4 vCPUs (AMD EPYC).", "The learned potential PET-OMat, screening and relaxations of candidate slabs, 3 runs (at most 112 atoms): from 33 s (1 face) to 2.4 min (12 faces) on 16 vCPUs, summing to 3.6 min.", "r²SCAN relaxation in a fixed cell, 4 runs (cell with vacuum): from 37 s (30 atoms, 36 k-points, 5 steps) to 2.0 min (30 atoms, 45 k-points, 7 steps) on 16 vCPUs, summing to 4.6 min.", "r²SCAN single point, 6 runs: from 28 s (10 atoms, 1,105 k-points) to 94 s (40 atoms, 65 k-points, cell with vacuum) on 16 vCPUs (Intel Xeon), summing to 5.5 min.", "r²SCAN single point, 2 runs (5 atoms): 72 s (2,873 k-points) and 1.7 min (2,275 k-points) on 4 vCPUs (Intel Xeon).", "Together these used 3.8 vCPU-hours.", "These runs were for 4 cuts of its faces together."]}}